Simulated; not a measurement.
{"formula": "CaAg2TeS4", "space_group": "Imma", "property": "plasma frequency and Fermi velocity", "method": {"name": "r²SCAN", "program": "The DFT code and BoltzTraP2 26.3.1", "known_error": "In our tests on 28 metals, its plasma frequencies missed the measured ones by 13% in the median and were mostly too high, most of all in the magnets Fe and FeSn, at 1.7 and 2.6 times the measured."}, "notes": ["BoltzTraP2 interpolated the bands from 254 irreducible k-points. The sums over the Fermi surface are at 300 K, without spin–orbit coupling. The plasma frequency is Drude's, unscreened. All electrons are taken to have one mean free path λ, which isn't calculated. Correlations that make electrons heavier are left out.", "The remaining notes are on the crystal's structure and ground state.", "r²SCAN puts Cu's and Ag's filled d levels too high, so such a compound's gap is typically 0.6 to 1.1 eV too narrow, and can close."], "caution": "Some of these results are doubtful; see the notes after them.", "values": {"plasma_frequency_eV": 0.63, "rms_fermi_velocity_1e5_m_per_s": 2.6, "resistivity_times_mean_free_path_1e-16_ohm_m2": 375, "lowest_plasma_frequency_eV": 0.47, "highest_plasma_frequency_eV": 0.72, "resistivity_times_mean_free_path_along_best_axis_1e-16_ohm_m2": 281, "resistivity_times_mean_free_path_along_worst_axis_1e-16_ohm_m2": 816}, "structure": {"cell": {"a": 7.668, "b": 7.833, "c": 11.35}, "sites": [["Ag", "4a", 0, 0, 0], ["Ag", "4c", 0.25, 0.25, 0.25], ["Ca", "4b", 0, 0, 0.5], ["Te", "4d", 0.25, 0.25, 0.75], ["S", "8h", 0, 0.0014, 0.2516], ["S", "8i", 0.2432, 0.25, 0.9843]], "relaxed_in": "r²SCAN", "starting_structure": "a calculated one from the Alexandria database"}, "ground_state": {"method": "r²SCAN", "program": "dft", "energy_above_hull_meV_per_atom": 103, "magnetic_order": "none"}, "notes_on_the_results": {"notes": ["The plasma frequency is 0.72 eV along a, 0.67 along b and 0.47 along c, with a root mean square of 0.63. On their own k-mesh, these sums have 0.048 states per eV and atom at the Fermi level.", "The resistivity times λ is 281 × 10⁻¹⁶ Ω m² along b, 311 along a and 816 along c, with a harmonic mean of 375.", "In this method it has few carriers, whose number rests on a slight overlap of the bands, so these figures are only rough."]}, "run_times": {"this_property": ["r²SCAN single point with band energies, 5 runs (16 atoms, 5×5×5 k-mesh): from 15 s (bands at 42 k-points) to 34 s (bands at 320 k-points) on 16 vCPUs (AMD EPYC), summing to 2.0 min.", "BoltzTraP2, band interpolation and Boltzmann transport, 3 runs (16 atoms, 5 bands): from 2 s (42 irreducible k-points) to 3 s (254 irreducible k-points) on 4 vCPUs (AMD EPYC), summing to 8 s.", "Together these used 32 vCPU-minutes."]}}